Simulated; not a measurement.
{"material": "amorphous SiO₂/largely crystalline HfO₂ with an oxide layer of 75% Ti and 25% Lu", "family": "dipole layers between amorphous silica and largely crystalline hafnia", "design": {"dopant": "Ti", "codopant": "Lu", "share": 25}, "added_cations_1e14_per_cm2": {"Lu": 1.81, "Ti": 5.44}, "method": "Learned potentials made this structure. NEP89 quenched the two films, and PET-MAD relaxed them, and then, with every mass set to 25 u, melted the middle of the stack at 5000 K, held it at 3200 K for 4.5 ps, cooled it to 1400 K in 9 ps and then to 100 K, and relaxed it. r²SCAN at 500 eV (PAW, Γ point, dipole correction) then relaxed it for up to 12 steps, towards 0.12 eV/Å. Atoms tagged 0 stayed where the potentials put them, and those tagged 2 moved as one body. The undoped stacks' and crystalline oxides' values were calculated beforehand in the DFT code, with the same PAW files. A threshold shift is the vacuum step of a blank, which is the same stack with a layer of HfO₂, less this stack's.", "check_against_measurements": "This method missed its check: for six elements, differences between mean shifts were 0.32 V off, where 0.25 was allowed and predicting no change gives 0.44. That supports a large change's direction, and not its size. The other quantities are unchecked. No measured shift was compared for Lu. Measured with Ti alone, in other stacks: about +0.25 V for 1 nm of its oxide (Maeng et al., Applied Physics Letters 96, 082905, 2010).", "limits": "There is no silicon channel, gate metal or fixed charge, and the layer was put at the interface by hand. The potentials have no explicit long-range electrostatics. PET-MAD's energies favour large dipoles more than r²SCAN's do, so it probably exaggerates differences between layers. The slab's free faces can set its gap. The melt's height is fixed by an assumed volume for each oxide, which the added thickness mostly repeats.", "note": "This is one small glass. Its step scatters from glass to glass by 0.6 to 1.2 V, depending on the layer, so only the mean of many is a prediction. A state's shares are as the DFT code divides it among the atoms, and another division would give other shares.", "zero_of_the_shifts": "The blank only adds HfO₂ to HfO₂, which should shift nothing, yet its vacuum step lies 0.26 ± 0.05 V from that of the stack with no layer, for an unknown cause. So the zero of these shifts is unsure by about that much, and those from the blank were mostly more negative than the measured ones. This layer's mean shift is negative from the blank and positive from the stack with no layer, so the calculation doesn't show which way it moves a threshold.", "threshold_shift_of_all_cells_V": {"mean": -0.099, "standard_error": 0.064, "cells": 126, "mean_from_the_stack_with_no_layer": 0.167}, "r2SCAN": {"vacuum_step_hafnia_less_silica_eV": -0.949, "slab_gap_eV": 2.612, "highest_filled_state_shares": {"O": 0.95, "Si": 0.0, "Hf": 0.04, "Ti": 0.0, "Lu": 0.0}, "lowest_empty_state_shares": {"O": 0.19, "Si": 0.01, "Hf": 0.0, "Ti": 0.8, "Lu": 0.01}, "threshold_shift_V": -0.017, "largest_force_left_eV_per_angstrom": 0.091, "dopants": {"Lu": {"effective_coordination_number": 5.29, "oxygen_bond_angstrom": 2.181, "share_of_its_oxygens_on_Si": 0.36, "share_of_its_oxygens_on_Hf": 0.55}, "Ti": {"effective_coordination_number": 4.36, "oxygen_bond_angstrom": 1.864, "share_of_its_oxygens_on_Si": 0.33, "share_of_its_oxygens_on_Hf": 0.5}}, "Si_O_Si_bridges": 41, "oxygens_on_one_Si": 14, "O_O_bonds": 0}, "HSE06_on_that_structure": {"vacuum_step_hafnia_less_silica_eV": -1.039, "slab_gap_eV": 3.884}, "structure_from_the_learned_potentials": {"cell_angstrom": [10.5, 10.5, 29.0], "elements": "O Si Si Si O O O Si O O O O O O O Si O O Si Si O O Si O O Si O O Si O Si O Si O Si O O O Si O O O O O Si Si O O O Si O O O O Si O O Si O O O O O Si O Si O Si Si Si O O O O Hf O O O Hf Hf O Hf O Hf Hf O O Hf O O O O Hf O O O O Hf Hf O O O Hf O O Hf O O O O Hf O Hf Hf O O Hf Hf Hf O O O O O O O O O Hf O O Hf Hf Hf Hf O O O O Hf O O O O O Ti O Ti Ti Ti O O O O Lu O Lu O Ti O O O O Ti O O O", "tags": "00010101100101010011101101110001011110000001000010010101011110101100010112121211111222221212111212222222112122211212121121221211112122121122211111111111111111111111111", "positions_angstrom": [[7.743, 0.365, 5.663], [9.655, 6.299, 8.281], [7.18, 1.645, 6.538], [10.396, 6.426, 10.908], [1.966, 5.513, 5.865], [2.643, 3.938, 9.801], [10.245, 7.582, 7.496], [1.403, 8.809, 10.069], [2.213, 8.944, 11.447], [6.762, 8.245, 5.468], [7.498, 1.3, 8.116], [0.054, 9.752, 10.069], [8.402, 5.485, 7.631], [4.227, 7.622, 12.449], [0.429, 5.288, 8.203], [2.908, 8.526, 12.818], [3.124, 0.401, 6.889], [3.268, 7.054, 7.627], [2.984, 0.594, 14.594], [2.007, 4.429, 11.206], [7.222, 2.494, 11.611], [9.973, 4.476, 5.911], [5.223, 6.88, 11.313], [5.615, 5.551, 12.114], [5.882, 6.712, 7.456], [0.806, 5.308, 16.003], [6.397, 7.984, 11.183], [7.222, 10.215, 10.22], [1.796, 0.036, 7.759], [5.55, 1.588, 6.338], [4.544, 6.226, 8.214], [2.286, 7.642, 14.031], [3.195, 3.532, 8.306], [9.176, 6.465, 9.824], [1.083, 2.015, 12.754], [1.139, 1.017, 11.489], [10.01, 2.449, 13.078], [1.057, 1.199, 8.654], [6.973, 10.341, 8.665], [4.412, 6.795, 5.329], [4.245, 4.676, 7.831], [9.366, 8.758, 5.477], [4.045, 2.17, 8.414], [3.173, 9.932, 13.509], [7.913, 9.271, 6.057], [8.308, 4.665, 6.234], [7.144, 5.593, 5.43], [2.264, 9.379, 8.804], [2.805, 5.562, 11.99], [2.872, 6.86, 6.049], [5.365, 10.351, 8.307], [4.67, 6.546, 9.814], [7.734, 9.245, 7.706], [5.79, 10.275, 12.494], [6.051, 6.814, 5.844], [9.605, 1.933, 10.254], [7.751, 3.126, 6.208], [6.903, 9.466, 11.612], [7.446, 0.534, 17.157], [2.556, 10.495, 16.029], [2.039, 5.159, 15.003], [1.903, 3.441, 7.294], [0.403, 4.862, 11.052], [0.908, 4.65, 6.771], [0.705, 6.745, 16.772], [5.719, 0.118, 14.092], [0.64, 10.018, 6.788], [0.274, 8.526, 6.297], [4.538, 0.976, 7.456], [0.305, 0.876, 10.082], [1.712, 7.989, 5.659], [9.999, 7.04, 12.317], [4.65, 4.239, 14.428], [2.307, 5.826, 21.85], [8.986, 3.539, 20.14], [10.28, 2.331, 21.643], [4.493, 1.178, 14.541], [2.308, 9.327, 21.853], [5.377, 2.488, 19.338], [4.104, 5.754, 19.712], [0.585, 4.06, 19.947], [0.319, 5.972, 18.886], [7.102, 5.944, 16.494], [3.773, 9.325, 23.25], [6.438, 0.582, 22.148], [7.553, 2.333, 21.851], [5.025, 5.831, 21.666], [6.438, 7.58, 22.149], [0.686, 4.374, 17.312], [5.068, 0.579, 23.623], [3.439, 1.559, 18.524], [7.884, 4.082, 23.667], [6.846, 9.63, 18.864], [6.037, 2.871, 17.348], [2.357, 5.589, 18.81], [7.55, 9.332, 21.853], [0.944, 1.861, 17.732], [3.773, 2.325, 23.25], [9.03, 2.33, 23.231], [10.322, 7.581, 23.598], [7.882, 0.583, 23.666], [10.279, 5.83, 21.643], [3.772, 5.825, 23.248], [5.025, 9.331, 21.667], [0.99, 7.52, 20.077], [3.505, 5.827, 13.881], [2.625, 7.575, 23.667], [9.017, 2.214, 15.882], [2.625, 4.076, 23.666], [5.069, 7.577, 23.624], [1.194, 0.576, 22.131], [0.195, 9.919, 17.35], [9.468, 0.996, 17.542], [1.193, 4.075, 22.128], [3.623, 3.992, 17.047], [2.625, 0.575, 23.671], [5.37, 4.7, 16.357], [9.03, 5.829, 23.231], [2.281, 3.499, 18.368], [3.819, 3.733, 19.84], [10.324, 4.077, 23.599], [6.766, 7.798, 19.889], [10.321, 0.58, 23.599], [5.069, 4.079, 23.624], [5.474, 5.74, 18.315], [5.026, 2.332, 21.667], [8.866, 5.163, 19.004], [1.496, 0.143, 19.895], [0.037, 9.13, 19.32], [8.876, 10.253, 19.179], [2.308, 2.324, 21.852], [7.485, 6.577, 18.389], [1.193, 7.576, 22.128], [9.029, 9.33, 23.231], [3.423, 9.326, 19.837], [7.552, 5.831, 21.851], [9.409, 7.545, 18.612], [8.834, 2.374, 18.752], [7.883, 7.58, 23.665], [6.438, 4.081, 22.149], [10.278, 9.33, 21.643], [8.274, 9.429, 12.453], [6.33, 0.837, 20.001], [8.397, 4.345, 12.869], [4.834, 6.604, 15.392], [6.428, 7.622, 15.616], [1.998, 3.24, 12.298], [9.084, 8.158, 13.482], [2.108, 0.474, 17.876], [8.838, 2.997, 11.561], [5.755, 9.285, 14.98], [4.897, 9.674, 18.64], [7.656, 7.398, 14.31], [7.177, 3.735, 15.056], [1.29, 8.589, 15.918], [1.042, 7.242, 10.075], [6.236, 3.831, 13.048], [7.046, 8.314, 17.286], [7.138, 1.954, 16.064], [6.917, 1.166, 14.426], [9.961, 4.99, 15.11], [1.731, 1.499, 14.13], [10.181, 8.892, 14.631], [8.997, 3.657, 14.513], [2.254, 9.028, 18.193], [6.723, 3.836, 20.07], [3.652, 7.544, 20.305]]}, "structure_after_r2SCAN": {"cell_angstrom": [10.5, 10.5, 29.0], "elements": "O Si Si Si O O O Si O O O O O O O Si O O Si Si O O Si O O Si O O Si O Si O Si O Si O O O Si O O O O O Si Si O O O Si O O O O Si O O Si O O O O O Si O Si O Si Si Si O O O O Hf O O O Hf Hf O Hf O Hf Hf O O Hf O O O O Hf O O O O Hf Hf O O O Hf O O Hf O O O O Hf O Hf Hf O O Hf Hf Hf O O O O O O O O O Hf O O Hf Hf Hf Hf O O O O Hf O O O O O Ti O Ti Ti Ti O O O O Lu O Lu O Ti O O O O Ti O O O", "tags": "00010101100101010011101101110001011110000001000010010101011110101100010112121211111222221212111212222222112122211212121121221211112122121122211111111111111111111111111", "positions_angstrom": [[7.743, 0.365, 5.663], [9.655, 6.299, 8.281], [7.18, 1.645, 6.538], [10.465, 6.418, 10.871], [1.966, 5.513, 5.865], [2.686, 3.954, 9.791], [10.245, 7.582, 7.496], [1.417, 8.787, 10.058], [2.21, 8.866, 11.439], [6.762, 8.245, 5.468], [7.498, 1.3, 8.116], [0.081, 9.739, 10.089], [8.402, 5.485, 7.631], [4.4, 7.715, 12.304], [0.429, 5.288, 8.203], [3.082, 8.577, 12.734], [3.124, 0.401, 6.889], [3.268, 7.054, 7.627], [3.204, 0.655, 14.426], [2.084, 4.486, 11.192], [7.293, 2.437, 11.558], [9.973, 4.476, 5.911], [5.395, 6.906, 11.254], [5.671, 5.571, 12.108], [5.882, 6.712, 7.456], [1.071, 5.307, 15.856], [6.662, 7.908, 11.162], [7.294, 10.202, 10.192], [1.796, 0.036, 7.759], [5.55, 1.588, 6.338], [4.544, 6.226, 8.214], [2.61, 7.709, 14.017], [3.195, 3.532, 8.306], [9.202, 6.451, 9.834], [1.206, 2.048, 12.701], [1.237, 1.039, 11.445], [10.128, 2.466, 13.014], [1.057, 1.199, 8.654], [6.973, 10.341, 8.665], [4.412, 6.795, 5.329], [4.245, 4.676, 7.831], [9.366, 8.758, 5.477], [4.045, 2.17, 8.414], [3.342, 10.043, 13.284], [7.913, 9.271, 6.057], [8.308, 4.665, 6.234], [7.144, 5.593, 5.43], [2.264, 9.379, 8.804], [2.893, 5.64, 11.922], [2.872, 6.86, 6.049], [5.365, 10.351, 8.307], [4.769, 6.57, 9.79], [7.734, 9.245, 7.706], [6.011, 10.18, 12.474], [6.051, 6.814, 5.844], [9.638, 1.89, 10.219], [7.751, 3.126, 6.208], [7.131, 9.414, 11.584], [7.795, 0.512, 17.021], [2.873, 10.524, 15.863], [2.29, 5.19, 14.845], [1.903, 3.441, 7.294], [0.478, 4.867, 11.019], [0.908, 4.65, 6.771], [0.972, 6.739, 16.637], [5.934, 0.121, 14.037], [0.64, 10.018, 6.788], [0.274, 8.526, 6.297], [4.538, 0.976, 7.456], [0.349, 0.855, 10.085], [1.712, 7.989, 5.659], [10.189, 7.068, 12.289], [4.83, 4.244, 14.342], [2.728, 5.822, 21.663], [9.376, 3.528, 19.968], [10.701, 2.327, 21.456], [4.717, 1.233, 14.351], [2.728, 9.323, 21.666], [5.719, 2.484, 19.209], [4.446, 5.739, 19.556], [0.98, 4.048, 19.766], [0.685, 5.99, 18.745], [7.428, 5.963, 16.342], [4.194, 9.321, 23.063], [6.858, 0.578, 21.961], [7.974, 2.329, 21.664], [5.446, 5.827, 21.479], [6.858, 7.576, 21.962], [1.009, 4.36, 17.151], [5.489, 0.575, 23.436], [3.795, 1.578, 18.343], [8.304, 4.078, 23.48], [7.216, 9.618, 18.745], [6.346, 2.863, 17.222], [2.709, 5.604, 18.638], [7.971, 9.328, 21.666], [1.29, 1.861, 17.546], [4.194, 2.321, 23.063], [9.451, 2.326, 23.044], [10.743, 7.577, 23.411], [8.303, 0.579, 23.479], [10.699, 5.826, 21.456], [4.193, 5.821, 23.061], [5.446, 9.327, 21.48], [1.412, 7.554, 19.892], [3.778, 5.866, 13.757], [3.046, 7.571, 23.48], [9.285, 2.27, 15.742], [3.046, 4.072, 23.479], [5.489, 7.573, 23.436], [1.614, 0.572, 21.944], [0.539, 9.917, 17.242], [9.819, 0.997, 17.356], [1.614, 4.071, 21.941], [3.947, 4.027, 16.917], [3.046, 0.571, 23.484], [5.681, 4.718, 16.217], [9.451, 5.825, 23.044], [2.612, 3.498, 18.213], [4.157, 3.724, 19.702], [10.744, 4.073, 23.412], [7.143, 7.775, 19.741], [10.742, 0.576, 23.412], [5.489, 4.075, 23.437], [5.826, 5.731, 18.17], [5.447, 2.328, 21.48], [9.241, 5.152, 18.84], [1.883, 0.133, 19.716], [0.354, 9.141, 19.2], [9.228, 10.287, 19.039], [2.729, 2.32, 21.665], [7.841, 6.552, 18.236], [1.613, 7.572, 21.941], [9.45, 9.326, 23.044], [3.782, 9.292, 19.637], [7.973, 5.827, 21.664], [9.758, 7.556, 18.514], [9.226, 2.365, 18.587], [8.304, 7.576, 23.478], [6.858, 4.077, 21.962], [10.699, 9.326, 21.456], [8.55, 9.485, 12.336], [6.714, 0.842, 19.836], [8.512, 4.362, 12.744], [5.133, 6.608, 15.268], [6.696, 7.67, 15.535], [2.103, 3.288, 12.266], [9.377, 8.272, 13.433], [2.468, 0.488, 17.726], [8.901, 2.969, 11.5], [5.906, 9.33, 14.984], [5.276, 9.687, 18.486], [7.923, 7.54, 14.228], [7.363, 3.736, 14.947], [1.652, 8.593, 15.855], [1.069, 7.223, 9.975], [6.374, 3.804, 12.977], [7.41, 8.315, 17.163], [7.424, 1.938, 15.975], [7.161, 1.14, 14.344], [10.205, 5.012, 14.973], [1.904, 1.544, 14.058], [10.527, 8.986, 14.542], [9.185, 3.707, 14.402], [2.667, 9.029, 17.965], [7.105, 3.823, 19.888], [4.079, 7.538, 20.153]]}, "run_times": ["melt and quench of 2 cells with the learned potential PET-MAD, 64 runs (167 atoms): 2,076 to 5,847 s each on 4 vCPUs (AMD EPYC, Intel Xeon).", "r²SCAN relaxation, 128 runs (167 atoms): 122 to 1,165 s each on 16 vCPUs (AMD EPYC, Intel Xeon).", "HSE06 single point, 4 runs (167 atoms): 754 to 1,381 s each on 16 vCPUs (Intel Xeon)."]}